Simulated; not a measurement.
{"formula": "Mg8IrAg2", "space_group": "Immm", "property": "Bader charges", "method": {"name": "r²SCAN, with Bader's analysis of the density", "program": "our DFT code", "known_error": "In our tests on over 100 crystals, our DFT code's and VASP's mean charges of an element differed by 0.01 e in the median, and by about 0.3 e at most, in perchlorates, where our DFT code's match a calculation with all the electrons."}, "notes": ["Sites are numbered by element in the order of the structure's list, and are given only where an element's atoms differ by 0.05 e or more.", "A Bader charge is not an oxidation state: in a salt it's usually smaller, and in an alloy it also counts how the atoms share the space.", "Our own script averages the atoms' charges, and gives any maximum of the density on a bond between two like atoms of a non-metal or metalloid to those atoms.", "Electrons between the atoms, as in an electride, count as an atom's unless the density has a maximum there.", "The values leave out spin–orbit coupling."], "values": {"mean_charges_e": {"Mg": 1.44, "Ir": -5.33, "Ag": -3.09}, "charges_of_unlike_sites_e": {"Mg1": 1.39, "Mg2": 1.46, "Mg3": 1.45}, "mean_basin_volumes_Å3": {"Mg": 7.5, "Ir": 58.6, "Ag": 45.6}}, "structure": {"cell": {"a": 4.523, "b": 7.444, "c": 12.457}, "sites": [["Mg", "4g", 0, 0.2984, 0], ["Mg", "4i", 0, 0, 0.1387], ["Mg", "8l", 0, 0.2263, 0.3499], ["Ir", "2b", 0, 0.5, 0.5], ["Ag", "4j", 0.5, 0, 0.3062]], "relaxed_in": "r²SCAN", "starting_structure": "a calculated one from the Alexandria database"}, "ground_state": {"method": "r²SCAN", "program": "our DFT code", "energy_above_hull_meV_per_atom": 41, "magnetic_order": "none"}, "repeats": [{"of": "Bader's analysis", "report": ["The program critic2 divided VASP's r²SCAN density of our DFT code's structure among the atoms by Bader's method.", "Bader charges, in e, as each element's mean: Mg +1.38, Ir −5.06 and Ag −2.97.", "Where an element's atoms differ, their charges by site are: Mg1 +1.33, Mg2 +1.40 and Mg3 +1.39."]}], "run_times": {"this_property": ["Our DFT code, r²SCAN single point with Bader charges (11 atoms, 480 k-points): 14 s on 16 vCPUs (AMD EPYC)."]}}